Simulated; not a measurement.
{"formula": "NiGeTaO6", "space_group": "P4_2nm", "property": "magnetic ordering temperature, exchange couplings and magnons", "method": {"name": "r²SCAN linear response, with a classical Monte Carlo", "program": "The DFT code and UppASD 6.0.2", "known_error": "On insulators it came within a fifth of the measured ordering temperature for 10 of 16 in our first test, but within a quarter for only 3 of 11 in a second, where it gave 0.5 to 5 times the measured one."}, "notes": ["The spins are turned slightly, with all the electrons free to relax, and the energy is mapped on E = −Σ J e·e over pairs of unit vectors, so a positive J favours parallel spins.", "The response is on a k-mesh of 72 points, with 372 empty bands and a smearing of 0.05 eV.", "The response leaves out the U with which the crystal was relaxed.", "The Curie–Weiss temperature is much rougher than an ordering temperature, and can have the wrong sign where couplings compete.", "A coupling's neighbours are the number of such pairs that an atom of its first site has, on average.", "With the same couplings, quantum spins S would have mean-field and Curie–Weiss temperatures (S + 1)/S times as large as these classical ones.", "For Cr, Mn, Fe and Ni, r²SCAN's couplings are about 1.1 to 1.7 times too strong (judging by Alaei et al., arXiv:2504.15764). Classical spins order too low, which partly hides that in the temperature.", "The values leave out spin–orbit coupling.", "The remaining notes are on the crystal's structure and ground state.", "In our tests on oxides, the gap in r²SCAN with a U missed measured ones by 0.5 eV on average, and was about as often too wide as too narrow.", "r²SCAN+U can choose the wrong magnetic order, or give one to a crystal that really has none."], "caution": "Some of these results are doubtful; see the notes after them.", "structure": {"cell": {"a": 4.573, "c": 8.815}, "sites": [["Ni", "2a", 0, 0, 0], ["Ge", "2a", 0, 0, 0.3324], ["Ta", "2a", 0, 0, 0.6689], ["O", "4c", 0.1914, 0.1914, 0.4928], ["O", "4c", 0.1887, 0.1887, 0.1703], ["O", "4c", 0.2046, 0.2046, 0.8304]], "relaxed_in": "r²SCAN+U (U = 2.4 eV on Ni)", "starting_structure": "a calculated one from the Alexandria database"}, "values": {"curie_temperature_K": 29, "mean_field_temperature_K": 38, "curie_weiss_temperature_K": 38, "model_keeps_the_order": true, "magnon_bandwidth_meV": 37, "spin_wave_stiffness_meV_Å2": 109, "exchange_stiffness_pJ_per_m": 0.47, "mean_spins_with_what_they_induce_μB": {"Ni": 1.0}, "chief_couplings": [{"pair": "Ni–Ni", "distance_Å": 4.57, "neighbours": 4, "J_meV": 0.15}, {"pair": "Ni–Ni", "distance_Å": 5.47, "neighbours": 2, "J_meV": 0.9}, {"pair": "Ni–Ni", "distance_Å": 5.47, "neighbours": 4, "J_meV": 0.27}, {"pair": "Ni–Ni", "distance_Å": 5.47, "neighbours": 2, "J_meV": -0.22}, {"pair": "Ni–Ni", "distance_Å": 6.47, "neighbours": 2, "J_meV": 2.38}, {"pair": "Ni–Ni", "distance_Å": 6.47, "neighbours": 2, "J_meV": 0.94}, {"pair": "Ni–Ni", "distance_Å": 8.47, "neighbours": 16, "J_meV": {"from": -0.05, "to": 0.14}}, {"pair": "Ni–Ni", "distance_Å": 12.93, "neighbours": 2, "J_meV": -0.2}, {"pair": "Ni–Ni", "distance_Å": 12.93, "neighbours": 2, "J_meV": 0.0}]}, "ground_state": {"method": "r²SCAN+U", "program": "dft", "energy_above_hull_meV_per_atom": 99, "magnetic_order": "ferromagnetic"}, "notes_on_the_results": {"notes": ["In this calculation it is an insulator, with a gap of 0.27 eV. That is judged on a k-mesh, between whose points so narrow a gap may close.", "All of one atom's couplings add up to: Ni +9.94 meV. The model fades them out between 7 and 14 Å, and each sum is of the faded ones, though the chief couplings are given whole. Pairs that the crystal's symmetry relates have different couplings in this order, which no Heisenberg model on a rigid lattice would give. One cause may be that the order strains the cell, so that the pairs' lengths differ from those listed by up to 0.08 Å. The couplings are therefore averaged for all but the magnons, and then add up to: Ni +9.95 meV.", "In the model this order is stable against every small turn, so no spiral, canting or other order lies lower.", "The magnons are from linear spin-wave theory without anisotropy. Their stiffness is the geometric mean of three principal values that run from 53 to 170 meV Å².", "In our tests this response put near neighbours' couplings up to about 4 meV too far in favour of the order that it started from. With couplings as weak as these, that can decide whether the order is stable, and raise its temperature and its magnons' energies and speeds.", "The remaining notes are on the crystal's structure and ground state.", "A distortion to a lower symmetry strains the crystal by up to 1.1% and shifts atoms by up to 0.07 Å, which is averaged out in the structure that is given."]}, "run_times": {"this_property": ["r²SCAN single point (36 atoms, 54 k-points, spin-polarised, light settings): 49 s on 16 vCPUs (AMD EPYC).", "r²SCAN single point with exchange couplings (36 atoms, 72 k-points, spin-polarised): 26 min on 16 vCPUs (AMD EPYC).", "UppASD, classical Heisenberg Monte Carlo temperature scan with the model's ground state and spin waves (4 spins and 264 couplings per cell, supercells of some thousands of spins): 33 s on 16 vCPUs (AMD EPYC).", "Together these used 7.2 vCPU-hours."]}}